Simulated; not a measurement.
{"material": "amorphous SiO₂/largely crystalline HfO₂ with an oxide layer of Po, at 3.6×10¹⁴ cations/cm²", "family": "thinner and thicker dipole layers between amorphous silica and largely crystalline hafnia", "design": {"dopant": "Po", "codopant": null, "share": 50, "cations": 4}, "added_cations_1e14_per_cm2": {"Po": 3.63}, "method": "Learned potentials made this structure. NEP89 quenched the two films, and PET-MAD relaxed them, and then, with every mass set to 25 u, melted the middle of the stack at 5000 K, held it at 3200 K for 4.5 ps, cooled it to 1400 K in 9 ps and then to 100 K, and relaxed it. r²SCAN at 500 eV (PAW, Γ point, dipole correction) then relaxed it for up to 12 steps, towards 0.12 eV/Å. Atoms tagged 0 stayed where the potentials put them, and those tagged 2 moved as one body. The undoped stacks' and crystalline oxides' values were calculated beforehand in the DFT code, with the same PAW files. A threshold shift is the vacuum step of a blank, which is the same stack with a layer of HfO₂, less this stack's. The blank's layer has as many cations as this one. What HSE06 adds to the blank is taken from a blank with eight. No cell was tested for whether bonds still join the silica to the hafnia.", "check_against_measurements": "At this dose the method failed its check. With La, Al and Y, mean shifts from the blank were 0.165 V off, where predicting no shift gives 0.166, though the three came out in the measured order. From the stack with no layer, which wasn't the check's zero, they were 0.05 V off. The measured values were interpolated or scaled from other doses, and the other elements and quantities are unchecked at this one. No measured shift was compared for Po.", "limits": "There is no silicon channel, gate metal or fixed charge, and the layer was put at the interface by hand. The potentials have no explicit long-range electrostatics. PET-MAD's energies favour large dipoles more than r²SCAN's do, so it probably exaggerates differences between layers. The slab's free faces can set its gap. The melt's height is fixed by an assumed volume for each oxide, which the added thickness mostly repeats.", "note": "This is one small glass. Its step scatters from glass to glass by 0.6 to 1.2 V, depending on the layer, so only the mean of many is a prediction. A state's shares are as the DFT code divides it among the atoms, and another division would give other shares.", "zero_of_the_shifts": "The blank only adds HfO₂ to HfO₂, which should shift nothing, yet its vacuum step lies 0.21 ± 0.05 V from that of the stack with no layer, for an unknown cause. So the zero of these shifts is unsure by about that much, and those from the blank were mostly more negative than the measured ones.", "threshold_shift_of_all_cells_V": {"mean": -0.795, "standard_error": 0.072, "cells": 125, "mean_from_the_stack_with_no_layer": -0.567}, "r2SCAN": {"vacuum_step_hafnia_less_silica_eV": 1.27, "slab_gap_eV": 1.724, "highest_filled_state_shares": {"O": 0.95, "Si": 0.0, "Hf": 0.04, "Po": 0.0}, "lowest_empty_state_shares": {"O": 0.47, "Si": 0.05, "Hf": 0.0, "Po": 0.48}, "threshold_shift_V": -2.19, "largest_force_left_eV_per_angstrom": 0.073, "dopants": {"Po": {"effective_coordination_number": 3.55, "oxygen_bond_angstrom": 2.069, "share_of_its_oxygens_on_Si": 0.29, "share_of_its_oxygens_on_Hf": 0.71}}, "Si_O_Si_bridges": 43, "oxygens_on_one_Si": 10, "O_O_bonds": 0}, "structure_from_the_learned_potentials": {"cell_angstrom": [10.5, 10.5, 28.0], "elements": "O Si O Si O O O O O O Si O Si O O O O Si O Si O O O Si O O Si O O O O Si Si Si O O Si O Si O O O O O O O Si Si Si O Si O Si Si O Si O O O O Si O Si Si O O O O O O Si O O Hf O O Hf Hf Hf Hf O Hf O O Hf O Hf Hf Hf Hf O Hf O O O Hf O O Hf Hf O O O O O O O O O O O Hf Hf O O O O O Hf O Hf Hf O Hf Hf O O O Hf O O O O O O O Hf O O O O O O O Po O O Po Po O O O O O Po O", "tags": "011100111010010010100100011001100000111000110001110100000111101111111011211212222112122221111221122112222122121211212221211211122221121111121211111111111111", "positions_angstrom": [[3.092, 1.121, 7.566], [1.168, 9.187, 10.372], [5.282, 5.983, 9.852], [7.011, 9.034, 11.159], [2.183, 6.984, 5.775], [3.866, 6.94, 7.816], [1.796, 2.11, 9.663], [10.474, 8.132, 9.959], [9.619, 1.182, 12.884], [9.058, 6.115, 8.484], [2.906, 7.693, 12.492], [5.565, 9.463, 7.408], [1.804, 0.98, 8.532], [0.268, 5.565, 10.399], [3.583, 2.873, 5.752], [0.832, 9.074, 6.414], [2.446, 1.48, 12.261], [8.568, 6.41, 6.974], [1.96, 9.994, 9.184], [7.041, 9.083, 7.97], [3.903, 4.361, 8.049], [2.742, 5.805, 9.956], [1.005, 6.893, 8.087], [4.42, 4.039, 6.535], [9.868, 6.897, 6.085], [6.803, 7.498, 11.556], [9.424, 0.412, 11.479], [9.535, 0.22, 5.406], [8.294, 2.97, 8.035], [10.035, 1.788, 15.384], [5.787, 10.086, 11.533], [8.001, 0.454, 5.938], [0.483, 0.132, 6.14], [3.167, 1.306, 5.961], [6.786, 10.088, 5.2], [8.024, 4.979, 6.351], [5.621, 6.353, 11.428], [7.668, 3.512, 10.73], [6.459, 1.516, 14.325], [7.524, 7.674, 7.216], [7.779, 2.079, 5.76], [0.487, 0.898, 7.587], [6.984, 9.04, 9.536], [6.517, 1.586, 9.245], [7.997, 10.326, 7.468], [5.934, 3.531, 6.742], [3.774, 6.914, 6.171], [7.919, 2.417, 9.569], [2.62, 2.476, 11.026], [7.224, 4.923, 19.176], [7.532, 3.424, 6.684], [6.12, 5.006, 12.165], [3.947, 5.738, 8.922], [5.308, 9.598, 5.811], [4.627, 8.132, 5.46], [0.841, 7.464, 6.563], [4.285, 0.281, 5.394], [0.373, 10.322, 11.164], [8.379, 9.671, 11.682], [2.397, 8.553, 11.18], [9.367, 0.63, 14.447], [4.343, 5.45, 5.707], [10.405, 6.652, 9.254], [7.341, 3.911, 12.314], [8.971, 1.356, 10.22], [4.349, 7.048, 12.117], [3.061, 3.738, 14.416], [2.045, 3.901, 11.535], [7.722, 0.415, 14.382], [1.712, 0.873, 5.329], [1.715, 5.437, 11.136], [5.491, 8.86, 14.956], [3.638, 3.11, 20.793], [7.197, 8.224, 15.51], [9.306, 7.381, 15.473], [8.839, 8.356, 22.747], [3.219, 9.819, 18.395], [10.136, 3.105, 22.376], [2.224, 8.358, 21.275], [4.888, 3.106, 22.377], [6.359, 10.106, 20.985], [6.187, 1.075, 17.454], [6.346, 6.817, 16.797], [8.888, 6.605, 20.79], [8.704, 9.707, 18.57], [8.838, 1.358, 22.747], [10.135, 6.605, 22.375], [10.137, 10.105, 22.376], [7.472, 1.356, 21.272], [0.341, 8.595, 16.335], [10.148, 5.207, 18.689], [3.371, 3.314, 18.509], [2.338, 4.983, 19.196], [8.888, 10.104, 20.79], [3.59, 8.358, 22.751], [9.142, 5.435, 14.864], [10.038, 8.024, 18.147], [3.589, 4.862, 22.751], [2.223, 4.859, 21.276], [0.973, 6.6, 18.716], [4.23, 2.434, 10.634], [0.78, 4.856, 22.798], [3.589, 1.359, 22.75], [8.839, 4.857, 22.748], [1.11, 6.608, 20.986], [1.871, 6.394, 12.429], [8.889, 3.106, 20.789], [6.032, 8.355, 22.795], [2.375, 1.292, 18.747], [6.361, 3.105, 20.987], [3.986, 6.13, 15.007], [4.887, 10.105, 22.376], [0.775, 1.6, 17.11], [4.836, 8.696, 18.619], [6.031, 1.355, 22.798], [6.754, 2.61, 13.126], [1.11, 3.106, 20.988], [1.11, 10.108, 20.987], [7.474, 4.856, 21.272], [9.944, 2.401, 18.169], [2.222, 1.357, 21.276], [2.382, 5.076, 15.856], [7.387, 8.151, 19.17], [7.472, 8.356, 21.272], [3.811, 9.993, 15.041], [2.302, 9.366, 16.602], [5.009, 0.855, 14.129], [3.638, 10.107, 20.792], [4.886, 6.605, 22.376], [6.359, 6.605, 20.985], [3.639, 6.609, 20.791], [8.386, 4.508, 16.399], [0.564, 4.878, 14.922], [0.781, 8.356, 22.799], [7.579, 0.946, 18.957], [1.982, 3.327, 16.972], [8.773, 4.004, 18.294], [4.505, 0.126, 16.924], [6.548, 2.159, 15.827], [0.781, 1.355, 22.8], [10.334, 10.32, 17.45], [6.031, 4.855, 22.798], [2.12, 8.32, 19.191], [2.202, 1.052, 15.182], [5.717, 6.889, 18.808], [4.149, 4.78, 17.214], [7.51, 9.678, 16.952], [5.637, 5.181, 15.569], [1.564, 2.504, 13.936], [7.11, 6.396, 14.524], [2.884, 8.651, 13.764], [1.474, 6.737, 16.769], [10.079, 9.737, 14.783], [8.59, 4.513, 13.112], [4.934, 0.621, 9.969], [5.119, 2.396, 18.376]]}, "structure_after_r2SCAN": {"cell_angstrom": [10.5, 10.5, 28.0], "elements": "O Si O Si O O O O O O Si O Si O O O O Si O Si O O O Si O O Si O O O O Si Si Si O O Si O Si O O O O O O O Si Si Si O Si O Si Si O Si O O O O Si O Si Si O O O O O O Si O O Hf O O Hf Hf Hf Hf O Hf O O Hf O Hf Hf Hf Hf O Hf O O O Hf O O Hf Hf O O O O O O O O O O O Hf Hf O O O O O Hf O Hf Hf O Hf Hf O O O Hf O O O O O O O Hf O O O O O O O Po O O Po Po O O O O O Po O", "tags": "011100111010010010100100011001100000111000110001110100000111101111111011211212222112122221111221122112222122121211212221211211122221121111121211111111111111", "positions_angstrom": [[3.092, 1.121, 7.566], [1.098, 9.196, 10.346], [5.25, 6.076, 9.832], [6.938, 9.002, 11.154], [2.183, 6.984, 5.775], [3.866, 6.94, 7.816], [1.775, 2.111, 9.647], [10.411, 8.148, 9.9], [9.373, 1.181, 12.788], [9.058, 6.115, 8.484], [2.734, 7.656, 12.489], [5.565, 9.463, 7.408], [1.804, 0.98, 8.532], [0.242, 5.537, 10.352], [3.583, 2.873, 5.752], [0.832, 9.074, 6.414], [2.138, 1.447, 12.3], [8.568, 6.41, 6.974], [1.964, 9.996, 9.184], [7.041, 9.083, 7.97], [3.903, 4.361, 8.049], [2.722, 5.764, 9.931], [1.005, 6.893, 8.087], [4.42, 4.039, 6.535], [9.868, 6.897, 6.085], [6.686, 7.491, 11.599], [9.305, 0.38, 11.406], [9.535, 0.22, 5.406], [8.294, 2.97, 8.035], [9.621, 1.78, 15.265], [5.754, 10.113, 11.485], [8.001, 0.454, 5.938], [0.483, 0.132, 6.14], [3.167, 1.306, 5.961], [6.786, 10.088, 5.2], [8.024, 4.979, 6.351], [5.482, 6.379, 11.446], [7.457, 3.447, 10.673], [6.051, 1.483, 14.207], [7.524, 7.674, 7.216], [7.779, 2.079, 5.76], [0.487, 0.898, 7.587], [6.919, 8.993, 9.525], [6.388, 1.559, 9.146], [7.997, 10.326, 7.468], [5.934, 3.531, 6.742], [3.774, 6.914, 6.171], [7.791, 2.378, 9.523], [2.512, 2.394, 11.092], [6.533, 4.853, 19.012], [7.532, 3.424, 6.684], [5.837, 4.948, 12.067], [3.947, 5.738, 8.922], [5.308, 9.598, 5.811], [4.627, 8.132, 5.46], [0.841, 7.464, 6.563], [4.285, 0.281, 5.394], [0.277, 10.354, 11.072], [8.341, 9.584, 11.617], [2.294, 8.507, 11.135], [8.981, 0.619, 14.326], [4.343, 5.45, 5.707], [10.394, 6.653, 9.246], [7.028, 3.832, 12.239], [8.826, 1.293, 10.139], [4.216, 7.096, 12.115], [2.673, 3.737, 14.404], [2.015, 3.868, 11.502], [7.349, 0.444, 14.2], [1.712, 0.873, 5.329], [1.68, 5.383, 11.096], [5.052, 8.822, 14.799], [2.918, 3.058, 20.638], [6.666, 8.08, 15.471], [8.76, 7.349, 15.333], [8.119, 8.304, 22.592], [2.621, 9.718, 18.315], [9.416, 3.053, 22.221], [1.504, 8.306, 21.12], [4.168, 3.054, 22.222], [5.639, 10.054, 20.83], [5.631, 1.066, 17.311], [5.741, 6.719, 16.697], [8.168, 6.553, 20.635], [8.088, 9.615, 18.451], [8.119, 1.306, 22.592], [9.416, 6.553, 22.22], [9.417, 10.053, 22.221], [6.753, 1.304, 21.117], [-0.196, 8.577, 16.24], [9.445, 5.157, 18.597], [2.755, 3.27, 18.404], [1.64, 4.931, 19.025], [8.168, 10.052, 20.635], [2.87, 8.306, 22.596], [8.642, 5.37, 14.824], [9.363, 7.963, 17.992], [2.869, 4.81, 22.597], [1.503, 4.807, 21.121], [0.288, 6.539, 18.609], [4.13, 2.212, 10.757], [0.06, 4.804, 22.643], [2.869, 1.307, 22.595], [8.119, 4.805, 22.593], [0.391, 6.556, 20.832], [1.756, 6.335, 12.384], [8.169, 3.054, 20.634], [5.312, 8.303, 22.641], [1.763, 1.259, 18.62], [5.641, 3.053, 20.832], [3.443, 6.157, 14.919], [4.167, 10.053, 22.222], [0.225, 1.543, 17.069], [4.109, 8.492, 18.537], [5.312, 1.303, 22.643], [6.34, 2.564, 12.99], [0.39, 3.054, 20.833], [0.39, 10.056, 20.832], [6.754, 4.804, 21.117], [9.387, 2.346, 18.087], [1.503, 1.305, 21.121], [1.845, 5.088, 15.795], [6.7, 8.122, 19.015], [6.753, 8.304, 21.118], [3.376, 9.972, 14.989], [1.759, 9.32, 16.476], [4.602, 0.816, 14.033], [2.918, 10.055, 20.637], [4.167, 6.553, 22.221], [5.64, 6.553, 20.83], [2.919, 6.557, 20.637], [7.852, 4.422, 16.316], [0.084, 4.819, 14.805], [0.061, 8.304, 22.645], [6.957, 0.93, 18.808], [1.418, 3.287, 16.824], [8.131, 3.89, 18.237], [4.003, 0.004, 16.875], [6.114, 2.141, 15.697], [0.061, 1.303, 22.645], [9.75, 10.27, 17.341], [5.312, 4.803, 22.643], [1.383, 8.304, 19.037], [1.796, 1.027, 15.126], [5.078, 6.735, 18.687], [3.589, 4.809, 17.162], [6.962, 9.637, 16.789], [5.041, 5.116, 15.467], [1.193, 2.493, 13.932], [6.582, 6.236, 14.428], [2.504, 8.628, 13.707], [0.862, 6.704, 16.665], [9.676, 9.715, 14.639], [8.259, 4.419, 13.054], [4.873, 0.546, 9.93], [4.503, 2.382, 18.161]]}, "run_times": ["melt and quench of 2 cells with the learned potential PET-MAD, 64 runs (156 atoms): 1,996 to 5,693 s each on 4 vCPUs (AMD EPYC, Intel Xeon).", "r²SCAN relaxation, 128 runs (156 atoms): 351 to 2,498 s each on 16 vCPUs (AMD EPYC, Intel Xeon).", "HSE06 single point, 4 runs (156 atoms): 860 to 1,402 s each on 16 vCPUs (AMD EPYC, Intel Xeon)."]}